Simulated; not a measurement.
{"formula": "MnRh2Te4", "space_group": "Fd-3m", "property": "band gap", "method": {"name": "HSE06, without phonons or spin–orbit coupling", "program": "dft", "known_error": "In our tests on 44 magnetic insulators of 3d metals, HSE06 missed the measured gap, mostly an edge of absorption, by 0.7 eV on average, and was usually too wide."}, "notes": ["HSE06's band edges were sought on its k-mesh, at points where the ground state's bands lie at or near their edges, and where its own levels pointed to a narrower gap. So a place that symmetry doesn't fix is usually taken from those bands, and is only rough.", "HSE06 can hold up moments and open a false gap in a compound that is really a metal, as many with one d electron or a mixed valence are.", "HSE06 with spin–orbit coupling isn't set up here for magnets.", "Spin–orbit coupling, which is left out, may change this gap.", "Coordinates of k are in the reciprocal axes of the conventional cell.", "The remaining notes are on the crystal's structure and ground state.", "r²SCAN+rVV10 can choose the wrong magnetic order, or give one to a crystal that really has none."], "values": {"band_gap_eV": 0.69, "gap_type": "indirect", "valence_top_at": "Γ", "conduction_bottom_at": "near k = (1, 0.09, 0.09)", "least_direct_gap_eV": 1.18, "least_direct_gap_at": "near k = (1, 0.09, 0.09)", "band_gap_with_spin_orbit_eV": null}, "structure": {"origin_choice": 2, "cell": {"a": 11.204}, "sites": [["Mn", "8a", 0.125, 0.125, 0.125], ["Rh", "16d", 0.5, 0.5, 0.5], ["Te", "32e", 0.2634, 0.2634, 0.2634]], "relaxed_in": "r²SCAN+rVV10", "starting_structure": "a calculated one from the Alexandria database"}, "ground_state": {"method": "r²SCAN+rVV10", "program": "dft", "energy_above_hull_meV_per_atom": 43, "band_gap_eV": 0.46, "band_gap_with_spin_orbit_eV": 0.25, "magnetic_order": "antiferromagnetic"}, "run_times": {"this_property": ["HSE06 single point with band energies, 2 runs (14 atoms, 3×3×3 k-mesh, bands at 6 k-points, spin-polarised): 1.8 to 2.0 min each on 16 vCPUs (Intel Xeon).", "PBEsol+U single point, 2 runs (14 atoms, 2×2×2 k-mesh, spin-polarised): 6 to 7 s each on 4 vCPUs (Intel Xeon).", "PBEsol+U search for the lowest filling of the orbitals (14 atoms, 2×2×2 k-mesh, spin-polarised, light settings): 8 s on 4 vCPUs (Intel Xeon).", "Together these used 63 vCPU-minutes."]}}